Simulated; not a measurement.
{"formula": "Y5CS5", "space_group": "C2/m", "property": "relaxed structure and formation energy", "method": {"name": "r²SCAN", "program": "dft", "known_error": "On compounds other than oxides and halides in our tests, it missed measured formation enthalpies by 0.06 eV per atom and volumes by 1.6% on average. Its competing phases and elements may have used any of our builds. Put on one zero, their energies agreed within 0.13 meV per atom in nine of ten, but about one magnetic run in fifty ended in another state."}, "notes": ["A learned potential took the relaxation's first steps, and DFT finished it. No distortion of lower symmetry was looked for, except any that an order of spins or orbitals brings, so the crystal may be unstable against one.", "The hull is built from a list of measured and predicted phases of these elements, in the same method. Most of those were relaxed by a learned potential and then loosely by DFT, which in a few left the potential's cell as it was.", "In our tests the cohesive energies of 22 transition metals missed by 0.4 eV per atom on average, and a compound carries its elements' errors in proportion.", "The states at the Fermi level are averaged over about 0.1 eV.", "A label such as Y1 counts that element's sites, in the structure's order.", "The formation energy is relative to hcp Y (ferromagnetic in r²SCAN, unlike the real metal; the moments lower that metal by about 40 meV per Y atom), graphite and orthorhombic S₈.", "Our list of phases has no other structure of this formula, so none was compared."], "values": {"formation_energy_eV_per_atom": -2.085, "energy_above_hull_meV_per_atom": 19, "cohesive_energy_eV_per_atom": 5.99, "band_gap_eV": 0.0, "states_at_fermi_level_per_eV_per_atom": 0.19, "unenhanced_sommerfeld_coefficient_mJ_per_K2_per_mol_of_atoms": 0.45, "density_g_per_cm3": 4.21, "volume_Å3_per_atom": 22.12, "magnetic_order": "none", "dimensions_of_bonding": 3, "is_polar": false, "nearest_neighbours_Å": {"Y–C": 2.52, "Y–S": 2.66}, "neighbours": {"Y1": "2 C at 2.72 Å and 4 S (2 at 2.75 and 2 at 2.76 Å) [YC₂S₄ octahedron, angles 86 to 94°]", "Y2 and Y3": "1 C at 2.52 to 2.55 Å and 5 S at 2.66 to 2.85 Å [YCS₅ octahedron, angles 84 to 96°]", "C": "6 Y (2 at 2.52, 2 at 2.55 and 2 at 2.72 Å)", "S1": "4 Y (2 at 2.66 and 2 at 2.72 Å)", "S2": "5 Y (2 at 2.73, 1 at 2.75 and 2 at 2.76 Å)", "S3": "5 Y (2 at 2.73, 1 at 2.76 and 2 at 2.85 Å)"}, "shortest_distances_of_other_pairs_Å": {"Y–Y": 3.54}, "lowest_mixture_of_other_formulas": [{"formula": "Y5S6", "space_group": "C2/m", "share_of_atoms": 0.625, "formation_energy_eV_per_atom": -2.368, "structure_is_from": "Alexandria"}, {"formula": "Y3CS2", "space_group": "C2/m", "share_of_atoms": 0.341, "formation_energy_eV_per_atom": -1.829, "structure_is_by_analogy": true}, {"formula": "C", "share_of_atoms": 0.034}], "energy_above_that_mixture_meV_per_atom": 19}, "structure": {"cell": {"a": 12.296, "b": 5.447, "c": 7.667, "beta": 108.57}, "sites": [["Y", "2a", 0, 0, 0], ["Y", "4i", 0.3452, 0, 0.6857], ["Y", "4i", 0.351, 0, 0.1612], ["C", "2b", 0, 0.5, 0], ["S", "2d", 0, 0.5, 0.5], ["S", "4i", 0.1692, 0, 0.8371], ["S", "4i", 0.1758, 0, 0.3306]], "relaxed_in": "r²SCAN", "before_relaxation": {"source": "a calculated one from the Alexandria database", "space_group": "C2/m", "cell": {"a": 12.324, "b": 5.46, "c": 7.68, "beta": 108.52}, "sites": [["Y", "2a", 0, 0, 0], ["Y", "4i", 0.3455, 0, 0.6857], ["Y", "4i", 0.3505, 0, 0.161], ["C", "2b", 0, 0.5, 0], ["S", "2d", 0, 0.5, 0.5], ["S", "4i", 0.1688, 0, 0.8362], ["S", "4i", 0.1756, 0, 0.3307]]}}, "notes_on_the_results": {"notes": ["Through its 2 C and 4 S, Y1 shares edges with 10 Y, and corners with 6 Y (Y–C/S–Y 176 to 180°). Through its 1 C and 5 S, Y2 shares edges with 9 Y, and corners with 6 Y (Y–C/S–Y 170 to 180°). Through its 1 C and 5 S, Y3 shares edges with 10 Y, and corners with 4 Y (Y–C/S–Y 169 to 180°).", "No lower state came from starting with parallel spins.", "Its Fermi level lies about 0.8 eV above a gap of about 0.7 eV, with 1 electron between them for every 11 atoms."]}, "run_times": {"relaxation_and_ground_state": ["The learned potential PET-MAD, first guess at the structure, which DFT may not use (11 atoms): 14 s on 4 vCPUs (Intel Xeon).", "r²SCAN single point, 2 runs (11 atoms): 10 s (135 k-points, light settings) and 12 s (36 k-points, spin-polarised) on 4 vCPUs (AMD EPYC).", "r²SCAN single point, 3 runs (11 atoms): from 8 s (135 k-points, spin-polarised, light settings) to 12 s (420 k-points) on 16 vCPUs (AMD EPYC), summing to 30 s.", "r²SCAN relaxation (11 atoms, 200 k-points, 5 steps): 13 s on 16 vCPUs (AMD EPYC).", "r²SCAN single point with band energies (11 atoms, 200 k-points, bands at 282 k-points): 17 s on 16 vCPUs (AMD EPYC).", "Together these used 18 vCPU-minutes."]}}